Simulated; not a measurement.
{"formula": "LaYIn6", "space_group": "P4/mmm", "property": "optical response and colour of a metal", "method": {"name": "r²SCAN", "program": "dft", "known_error": "In our tests on 21 metals, its reflectance near 633 nm missed the measured one by 4 percentage points in the median, but by 19 to 28 in copper, TiN and AuAl₂, and in an earlier test by 38 in VN."}, "notes": ["The spectrum is that of independent particles, without local fields or spin–orbit coupling. The free electrons' damping isn't calculated, but taken as 0.1 eV. The transitions between bands are smeared by 0.1 eV, and their lifetimes, which would smooth peaks and dips, are left out.", "A reflectance is a flat surface's at normal incidence, and the colour is that of its mirror reflection in daylight. They and ε are means over polarisations. The film is free-standing and has that mean ε, and the sunlight is AM1.5G. The sphere is far smaller than the wavelength, and a value for a range is a mean over photon energy.", "r²SCAN misplaces the f levels of La, so the transitions from or to them are unreliable.", "The lowest plasmon is taken as the first energy at which ε₁ rises through zero with an ε₂ under 2, or under 5 if that zero is sharp. The strongest peak of energy loss can lie far higher. Over 8 eV ε₁ often grazes zero, so the plasmon can be many eV wide, and another zero could have counted. Its energy hasn't been tested against measurement."], "values": {"unscreened_plasma_energy_of_free_electrons_eV": 5.78, "polarisation_of_plasmon_and_onset": "none, as they are those of the mean ε", "lowest_plasmon_eV": 12.03, "interband_onset_eV": null, "reflectance_percent": {"450 nm": 69, "550 nm": 73, "633 nm": 73, "650 nm": 73}, "permittivity_at_633_nm": {"ε1": -19, "ε2": 26}, "interband_ε2": {"0.5 eV": 51, "0.75 eV": 27, "1 eV": 37, "1.25 eV": 41, "1.5 eV": 39, "2 eV": 24, "3 eV": 8.2, "5 eV": 7.3}, "plasmonic_quality_−ε1/ε2_at_633_nm": 0.73, "colour_CIELAB": {"L*": 88, "a*": -2, "b*": 3, "C*": 4}, "sunlight_absorbed_by_an_opaque_piece_percent": 29, "daylight_through_a_10_nm_film_percent": 19, "width_of_hyperbolic_range_eV": 0.0, "absorption_of_a_small_sphere_in_water_um2_per_um3": {"400 to 700 nm": 15, "700 to 1350 nm": 3.5}, "mean_interband_ε2_from_800_to_2500_nm": 37}, "structure": {"cell": {"a": 4.697, "c": 9.362}, "sites": [["La", "1a", 0, 0, 0], ["Y", "1b", 0, 0, 0.5], ["In", "1c", 0.5, 0.5, 0], ["In", "1d", 0.5, 0.5, 0.5], ["In", "4i", 0, 0.5, 0.2574]], "relaxed_in": "r²SCAN", "starting_structure": "a calculated one from the Materials Project"}, "ground_state": {"method": "r²SCAN", "program": "dft", "energy_above_hull_meV_per_atom": 3, "magnetic_order": "none"}, "notes_on_the_results": {"notes": ["With the transitions between bands, the lowest plasmon lies at 12.03 eV, where the mean ε₁ rises through zero and ε₂, with the free electrons' part, is 0.17.", "Up to 8 eV, the mean ε₂ of the transitions between bands has local peaks of 41 at 1.3 eV and 9.0 at 4.4 eV. It is already over 1 at 0.3 eV, the lowest energy that is looked at, so no onset is given. A clear window, in which it stays under 1 just above the plasmon, is looked for only where the plasmon lies under 5 eV.", "The absorption of a small sphere of it in water has no strong, clear peak between 0.5 and 5 eV, but rises to 72 μm² per μm³ by 5 eV. The sphere's plasmon needs ε₁ near −3.5 and a small ε₂."]}, "run_times": {"this_property": ["r²SCAN single point with independent-particle optics (8 atoms, 294 k-points, 75 empty bands): 33 min on 4 vCPUs (AMD EPYC)."]}}